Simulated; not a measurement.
{"formula": "NdTe2", "space_group": "P4/nmm", "property": "relaxed structure and ground state", "method": {"name": "optB88-vdW", "program": "VASP 6.6.1", "in_general": "The crystal is relaxed with density functional theory in VASP, a plane-wave PAW code, using optB88-vdW, a nonlocal van der Waals functional, with spin. DFT starts from a learned potential's guess (PET-MAD or PET-OMat) where that lies near the starting structure, and from the starting structure too where the guess goes far. A few collinear magnetic orders are tried wherever a moment survives, and the relaxation keeps the starting symmetry unless such an order lowers it. All this is at 0 K, for perfectly ordered crystals, without zero-point energy, spin–orbit coupling or a Hubbard U. VASP gives the energies, forces and stresses, and our own optimiser moves the atoms and the cell, with the stress corrected for the finite cutoff.", "caveats": ["Holding 4f in the core can leave false steps in formation energy against La and Lu, which keep it in the valence. We haven't measured them in optB88-vdW. A frozen 4f shell overstates the lanthanides' contraction. In our r²SCAN tests against measured cells, insulators' volumes were typically 2% too large with Pr or Nd and 1 to 2% too small with Dy to Tm, against 0.5% too large with Y, La or Lu.", "Our PAW files hold the 4f electrons of Nd in the core, as those of a trivalent ion, so its 4f moments and levels are left out unless a method treats that shell by name."]}, "notes": ["Nd is calculated as trivalent, with its 4f electrons held in the core, so their moment and levels are left out.", "Holding 4f in the core can leave false steps in formation energy against La and Lu, which keep it in the valence. We haven't measured them in optB88-vdW. A frozen 4f shell overstates the lanthanides' contraction. In our r²SCAN tests against measured cells, insulators' volumes were typically 2% too large with Pr or Nd and 1 to 2% too small with Dy to Tm, against 0.5% too large with Y, La or Lu."], "structure": {"origin_choice": 2, "cell": {"a": 4.535, "c": 9.113}, "sites": [["Nd", "2c", 0.25, 0.25, 0.2711], ["Te", "2a", 0.75, 0.25, 0], ["Te", "2c", 0.25, 0.25, 0.6305]], "relaxed_in": "optB88-vdW", "starting_structure": "a calculated one from the Materials Project", "before_relaxation": {"space_group": "P4/nmm", "origin_choice": 2, "cell": {"a": 4.514, "c": 9.171}, "sites": [["Nd", "2c", 0.25, 0.25, 0.2721], ["Te", "2a", 0.75, 0.25, 0], ["Te", "2c", 0.25, 0.25, 0.6297]]}}, "values": {"volume_Å3_per_atom": 31.23, "density_g_per_cm3": 7.08, "formation_energy_eV_per_atom": -1.306, "band_gap_eV": 0.0, "magnetic_order_without_4f_moments": "none"}, "notes_on_the_results": {"notes": ["Relaxed NdTe₂: space group P4/nmm, 6 atoms in the primitive cell, 31.23 Å³ per atom, 7.08 g/cm³", "Neighbours: Nd has 9 Te (1 at 3.28, 4 at 3.33 and 4 at 3.35 Å). Te1 has 4 Te at 3.21 Å and 4 Nd at 3.35 Å. Te2 has 5 Nd (1 at 3.28 and 4 at 3.33 Å).", "Formation energy: −1.306 eV per atom, from double hcp Nd (space group P6_3/mmc) and trigonal Te (space group P3_121).", "Magnetism: no moments. No lower state came from starting with parallel spins. Nd's 4f moment is left out, since its 4f electrons are held in the core.", "Band gap (optB88-vdW): none, so it is a metal. The density of states at the Fermi level, averaged over about 0.1 eV, is 0.17 per eV per atom."]}, "run_times": {"this_calculation": ["The learned potential PET-OMat, first guess at the structure, which DFT may not use (6 atoms): 10 s on 4 vCPUs (AMD EPYC).", "VASP, optB88-vdW single point, 4 runs (6 atoms): from 21 s (32 k-points, spin-polarised, light settings) to 57 s (216 k-points) on 16 vCPUs, summing to 2.5 min.", "The learned potential PET-OMat, finite-difference Hessian to precondition DFT's relaxation, 2 runs (6 atoms): 9 to 11 s each on 4 vCPUs (Intel Xeon).", "VASP, optB88-vdW relaxation, 2 runs (6 atoms): 93 s (100 k-points, 4 steps) and 1.7 min (216 k-points, 3 steps) on 16 vCPUs (Intel Xeon).", "VASP, optB88-vdW single point with band energies (6 atoms, 216 k-points, bands at 65 k-points): 58 s on 16 vCPUs (Intel Xeon).", "Together these used 1.8 vCPU-hours."]}}